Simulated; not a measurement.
{"formula": "Pu2Zn17", "space_group": "R-3m", "property": "altermagnetism and spin splitting", "method": {"name": "r²SCAN", "program": "dft", "known_error": "Its classing of a given order agreed with a second analysis for all 137 antiferromagnets in our tests, so it is as sure as the calculated order and structure."}, "notes": ["These values belong to the calculated collinear order, which may well not be the real one, and another order would have others.", "The values leave out spin–orbit coupling.", "The remaining notes are on the crystal's structure and ground state.", "A partly filled 5f shell has several states in r²SCAN, and a calculation can end in one that is up to 0.1 eV per atom above the lowest, with another gap and another ranking of the magnetic orders. In our tests, r²SCAN's volumes for metals with moments on plutonium ran from 6% too small to 10% too large.", "The moments on plutonium are the spins alone, without the orbital moment, which opposes the spin and is usually as large or larger. The real moments on plutonium, and their order, may be quite different, and in many such metals they vanish. With five 5f electrons plutonium's real moment is about 1 μB at most, and with six it is zero, so a larger spin here doesn't mean a larger real moment.", "DFT can miss strong correlation in the 5f bands of plutonium, so the real states at the Fermi level may be quite different.", "r²SCAN can give a metal moments that are too large, or that the real one lacks, and can choose the wrong order."], "structure": {"cell": {"a": 8.901, "c": 13.045}, "sites": [["Pu", "6c", 0, 0, 0.337], ["Zn", "6c", 0, 0, 0.0998], ["Zn", "9d", 0.5, 0, 0.5], ["Zn", "18f", 0.2941, 0, 0], ["Zn", "18h", 0.1632, 0.8368, 0.4865]], "relaxed_in": "r²SCAN", "starting_structure": "a calculated one from the Materials Project"}, "values": {"is_altermagnet": false, "largest_spin_moment_within_a_sphere_μB": 5.03}, "ground_state": {"method": "r²SCAN", "program": "dft", "energy_above_hull_meV_per_atom": 0, "magnetic_order": "antiferromagnetic"}, "notes_on_the_results": {"notes": ["In the calculated order, spins are opposed in all of the Pu–Pu pairs at 4.25 Å and in 2/3 at 5.14 Å. The real crystal's pattern can be another.", "It isn't an altermagnet, since a translation takes one spin's atoms to the other's, which makes the two spins' bands the same at every k-point. None of the orders that were searched is one."]}}